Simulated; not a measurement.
{"formula": "Y8SnAs3Te4", "space_group": "R-3m", "property": "relaxed structure and formation energy", "method": {"name": "r²SCAN+rVV10", "program": "dft"}, "notes": ["A learned potential took the relaxation's first steps, and DFT finished it. No distortion of lower symmetry was looked for, except any that an order of spins or orbitals brings, so the crystal may be unstable against one.", "The values with spin–orbit coupling rest on a further run, with no atom moved. All the others leave it out.", "The hull is built from a list of measured and predicted phases of these elements, in the same method. Most of those were relaxed by a learned potential and then loosely by DFT, which in a few left the potential's cell as it was.", "In our tests the cohesive energies of 22 transition metals missed by 0.4 eV per atom on average, and a compound carries its elements' errors in proportion.", "The states at the Fermi level are averaged over about 0.1 eV.", "A label such as Y1 counts that element's sites, in the structure's order.", "Our list of phases has no other structure of this formula, so none was compared."], "values": {"formation_energy_eV_per_atom": -1.648, "energy_above_hull_meV_per_atom": 18, "cohesive_energy_eV_per_atom": 5.24, "band_gap_eV": 0.0, "states_at_fermi_level_per_eV_per_atom": 0.36, "unenhanced_sommerfeld_coefficient_mJ_per_K2_per_mol_of_atoms": 0.85, "density_g_per_cm3": 5.92, "volume_Å3_per_atom": 27.42, "magnetic_order": "none", "formation_energy_with_spin_orbit_eV_per_atom": -1.644, "band_gap_with_spin_orbit_eV": 0.0, "states_at_fermi_level_with_spin_orbit_per_eV_per_atom": 0.36, "dimensions_of_bonding": 3, "is_polar": false, "nearest_neighbours_Å": {"Y–As": 2.89, "Y–Sn": 2.96, "Y–Te": 3.08}, "neighbours": {"Y1": "3 As at 2.90 Å and 3 Te at 3.15 Å [YAs₃Te₃ octahedron, angles 85 to 94°]", "Y2": "2 As at 2.89 Å, 1 Sn at 2.96 Å and 3 Te (1 at 3.08 and 2 at 3.14 Å)", "Sn": "6 Y at 2.96 Å [octahedron, angles 86 to 94°]", "As": "6 Y (4 at 2.89 and 2 at 2.90 Å)", "Te1": "6 Y at 3.08 Å", "Te2": "6 Y (4 at 3.14 and 2 at 3.15 Å)"}, "shortest_distances_of_other_pairs_Å": {"Y–Y": 3.94}, "lowest_mixture_of_other_formulas": [{"formula": "Y2AsTe", "space_group": "P6_3/mmc", "share_of_atoms": 0.75, "formation_energy_eV_per_atom": -1.787, "structure_is_by_analogy": true}, {"formula": "Y2SnTe", "space_group": "I4_1/amd", "share_of_atoms": 0.25, "formation_energy_eV_per_atom": -1.3, "structure_is_from": "Alexandria"}], "energy_above_that_mixture_meV_per_atom": 18}, "structure": {"cell": {"a": 8.482, "c": 21.121}, "sites": [["Y", "6c", 0, 0, 0.2602], ["Y", "18h", 0.163, 0.837, 0.5917], ["Sn", "3a", 0, 0, 0], ["As", "9e", 0.5, 0, 0], ["Te", "3b", 0, 0, 0.5], ["Te", "9d", 0.5, 0, 0.5]], "relaxed_in": "r²SCAN+rVV10", "before_relaxation": {"source": "a calculated one from the Alexandria database", "space_group": "R-3m", "cell": {"a": 8.523, "c": 21.301}, "sites": [["Y", "6c", 0, 0, 0.2609], ["Y", "18h", 0.1626, 0.8374, 0.5919], ["Sn", "3a", 0, 0, 0], ["As", "9e", 0.5, 0, 0], ["Te", "3b", 0, 0, 0.5], ["Te", "9d", 0.5, 0, 0.5]]}}, "notes_on_the_results": {"notes": ["Through its 3 As and 3 Te, Y1 shares edges with 12 Y, and corners with 6 Y (Y–As/Te–Y 180°). Through its 2 As and 3 Te, Y2 shares edges with 8 Y, and corners with 9 Y (Y–As/Te–Y 87 to 180°). That count leaves out Sn.", "The formation energy is relative to hcp Y (ferromagnetic in r²SCAN+rVV10, unlike the real metal; the moments lower that metal by about 40 meV per Y atom), grey Sn, grey As and trigonal Te.", "No lower state came from starting with parallel spins."], "on_the_method": {"known_error": "On compounds with a large volume per atom in our tests, it missed measured formation enthalpies by 0.06 eV per atom and volumes by 1.7% on average. Its competing phases and elements may have used any of our builds. Put on one zero, their energies agreed within 0.13 meV per atom in nine of ten, but about one magnetic run in fifty ended in another state."}}, "run_times": {"relaxation_and_ground_state": ["The learned potential PET-MAD, first guess at the structure, which DFT may not use (16 atoms): 12 s on 4 vCPUs (Intel Xeon).", "r²SCAN+rVV10 single point, 2 runs (16 atoms): 17 s (108 k-points, light settings) and 22 s (3×3×3 k-mesh, spin-polarised) on 4 vCPUs (Intel Xeon).", "r²SCAN+rVV10 single point, 3 runs (16 atoms): from 7 s (108 k-points, spin-polarised, light settings) to 24 s (8×8×8 k-mesh) on 16 vCPUs, summing to 51 s.", "r²SCAN+rVV10 relaxation (16 atoms, 108 k-points, 5 steps): 24 s on 16 vCPUs (Intel Xeon).", "r²SCAN+rVV10 single point with band energies (16 atoms, 5×5×5 k-mesh, bands at 65 k-points): 12 s on 16 vCPUs (AMD EPYC).", "r²SCAN+rVV10 single point with density of states (16 atoms, 50 k-points, 400-point k-mesh for the density of states): 13 s on 16 vCPUs (AMD EPYC).", "r²SCAN+rVV10+SOC single point with density of states (16 atoms, 50 k-points, 400-point k-mesh for the density of states): 33 s on 16 vCPUs (AMD EPYC).", "Together these used 39 vCPU-minutes."]}}